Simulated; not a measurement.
{"formula": "SrLa4Y3Se8", "space_group": "R-3m", "property": "plasma frequency and Fermi velocity", "method": {"name": "r²SCAN+rVV10", "program": "The DFT code and BoltzTraP2 26.3.1", "known_error": "In our tests on 28 metals, its plasma frequencies missed the measured ones by 13% in the median and were mostly too high, most of all in the magnets Fe and FeSn, at 1.7 and 2.6 times the measured."}, "notes": ["BoltzTraP2 interpolated the bands from 3009 irreducible k-points. The sums over the Fermi surface are at 300 K, without spin–orbit coupling. The plasma frequency is Drude's, unscreened. All electrons are taken to have one mean free path λ, which isn't calculated. Correlations that make electrons heavier are left out."], "structure": {"cell": {"a": 8.393, "c": 20.836}, "sites": [["Sr", "3a", 0, 0, 0], ["La", "3b", 0, 0, 0.5], ["La", "9d", 0.5, 0, 0.5], ["Y", "9e", 0.5, 0, 0], ["Se", "6c", 0, 0, 0.2564], ["Se", "18h", 0.1626, 0.8374, 0.5881]], "relaxed_in": "r²SCAN+rVV10", "starting_structure": "a calculated one from the Alexandria database"}, "values": {"plasma_frequency_eV": 4.31, "rms_fermi_velocity_1e5_m_per_s": 6.01, "resistivity_times_mean_free_path_1e-16_ohm_m2": 17.2, "lowest_plasma_frequency_eV": 4.28, "highest_plasma_frequency_eV": 4.36, "resistivity_times_mean_free_path_along_best_axis_1e-16_ohm_m2": 16.8, "resistivity_times_mean_free_path_along_worst_axis_1e-16_ohm_m2": 17.4}, "ground_state": {"method": "r²SCAN+rVV10", "program": "dft", "energy_above_hull_meV_per_atom": 26, "magnetic_order": "none"}, "notes_on_the_results": {"notes": ["The plasma frequency is 4.28 eV in the ab plane and 4.36 along c, with a root mean square of 4.31. On their own k-mesh, these sums have 0.52 states per eV and atom at the Fermi level.", "The resistivity times λ is 17.4 × 10⁻¹⁶ Ω m² in the ab plane and 16.8 along c, with a harmonic mean of 17.2."]}, "run_times": {"this_property": ["r²SCAN+rVV10 single point with band energies, 13 runs (16 atoms, 5×5×5 k-mesh): from 7 s (bands at 32 k-points) to 2.5 min (bands at 1,003 k-points) on 16 vCPUs, summing to 18 min.", "BoltzTraP2, band interpolation and Boltzmann transport, 6 runs (16 atoms, 8 bands): from 4 s (32 irreducible k-points) to 65 s (3,009 irreducible k-points) on 4 vCPUs (AMD EPYC), summing to 95 s.", "Together these used 4.8 vCPU-hours."]}}